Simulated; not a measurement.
{"formula": "Li2Cr3WO8", "space_group": "Cc", "property": "orbital make-up of the electronic states", "method": {"name": "r²SCAN+U (U = 1 eV on Cr and 3 eV on W), with Löwdin's projections of the states", "program": "our DFT code", "known_error": "In our tests on eleven compounds of Cr to Ni, VASP's U, which acts on other orbitals than our DFT code's, gave the d states 1 to 9 points more of the valence edge, in one made the lowest empty state another band's, and moved the d states' centre up by up to 0.4 eV and the anion's p down by up to 0.6 in the five where those were compared, while another choice of orbitals often changes a share by 10 to 60% of itself."}, "notes": ["Our DFT code projects the states on free atoms' orbitals, made orthogonal by Löwdin's method, and our own script averages over energy, so counts and shares are approximate.", "A shell's centre is the mean energy of the middle 80% of its filled states, over all its element's atoms, and its marks are the means around their 10% and 90% points. Its count includes its share of the bonds, so a formally empty shell has one too.", "What a shell has below the lowest energy that is counted, as in the 2s bands of N, O and F, is left out, so its count can be short.", "Energies are from the valence-band top, and states are counted down to −12 eV. A shell may have gaps between its marks, so its centre is a mean and needn't be a level. Weight in a distant band can pull a mark far out, and the centre too.", "The U lowers the filled states of the shell that it acts on and raises the empty ones, so these figures depend on its size.", "The shares of the highest filled and the lowest empty state are means over any states that are degenerate with them. Those within 0.3 eV can differ, since a flatter band nearby can outweigh that state.", "The rest of the states lies in shells that aren't named, such as most elements' outer s, or in no orbital, as between the atoms. Most metals' empty p shells aren't projected on, so their neighbours' counts and shares take in part of that weight.", "These states are calculated without spin–orbit coupling, which would split W 5d.", "The remaining notes are on the crystal's structure and ground state.", "The gap in r²SCAN+U may be too narrow, but a U on Mo or W can also open a gap in a crystal that is really a metal.", "The magnetic orders were compared without spin–orbit coupling, which is strong on W, and can change which is lowest.", "r²SCAN+U can choose the wrong magnetic order, or give one to a crystal that really has none.", "With a U, an order of the d orbitals can distort a crystal far more than it really does."], "caution": "The crystal's structure or ground state is in some doubt; see the notes after the results.", "structure": {"cell": {"a": 5.82, "b": 10.148, "c": 9.522, "beta": 90.56}, "sites": [["Li", "4a", 0, 0.0016, 0], ["Li", "4a", 0.0001, 0.3335, 0.4107], ["Cr", "4a", 0.0042, 0.1702, 0.7216], ["Cr", "4a", 0.2466, 0.4146, 0.7221], ["Cr", "4a", 0.2558, 0.0835, 0.2205], ["W", "4a", 0.0007, 0.3342, 0.9954], ["O", "4a", 0.0009, 0.4822, 0.8497], ["O", "4a", 0.0016, 0.0013, 0.8162], ["O", "4a", 0.2237, 0.2611, 0.8478], ["O", "4a", 0.2435, 0.413, 0.101], ["O", "4a", 0.2458, 0.084, 0.6029], ["O", "4a", 0.2832, 0.2382, 0.3531], ["O", "4a", 0.4978, 0.3344, 0.6032], ["O", "4a", 0.4998, 0.1669, 0.1137]], "relaxed_in": "r²SCAN+U (U = 1 eV on Cr and 3 eV on W)", "starting_structure": "a calculated one from the Materials Project"}, "values": {"filled_shells": {"Cr 3d": {"electrons_per_atom": 4.1, "centre_eV": -2.93, "lower_mark_eV": -6.2, "upper_mark_eV": -1.0}, "W 5d": {"electrons_per_atom": 3.2, "centre_eV": -5.24, "lower_mark_eV": -7.1, "upper_mark_eV": -0.6}, "O 2p": {"electrons_per_atom": 5.0, "centre_eV": -4.43, "lower_mark_eV": -6.6, "upper_mark_eV": -2.3}}, "shares_within_0.3_eV_of_the_valence_band_top_percent": {"W 5d": 44, "O 2p": 39, "Cr 3d": 13, "the rest": 4}, "shares_within_0.3_eV_of_the_conduction_band_bottom_percent": {"W 5d": 59, "O 2p": 19, "Cr 3d": 16, "the rest": 5}, "shares_of_the_highest_filled_state_percent": {"O 2p": 44, "W 5d": 41, "Cr 3d": 12, "the rest": 3}, "shares_of_the_lowest_empty_state_percent": {"W 5d": 63, "O 2p": 19, "Cr 3d": 13, "the rest": 6}, "other_spins_edge_below_the_valence_band_top_eV": 0.88, "other_spins_edge_above_the_conduction_band_bottom_eV": 0.43, "top_and_bottom_have_opposite_spins": false}, "ground_state": {"method": "r²SCAN+U", "program": "our DFT code", "energy_above_hull_meV_per_atom": 19, "magnetic_order": "ferrimagnetic", "kind_of_order_is_decided_in_this_method": false}, "notes_on_the_results": {"notes": ["The remaining notes are on the crystal's structure and ground state.", "The crystal's relaxation began in space group P6_3mc with 28 atoms in the primitive cell, and didn't keep that symmetry.", "The lowest calculated mixture of competing phases rests on the fitted energy of W, with which that metal's compounds are usually off by 0.1 eV for each of its atoms, and seldom by over 0.3. Alloys and other metal-rich compounds of W are left out in r²SCAN+U, and one of them might lower the mixture.", "The magnetic order is undecided, since the lowest states are too close to rank with confidence.", "The gap depends on the order: in r²SCAN+U and on the same k-points, another state, with opposed spins and no net moment, has a gap that is 0.30 eV wider.", "The electrons with a U may settle in several states, and this is the lowest that a search found in this cell."]}, "run_times": {"this_property": ["Our DFT code, r²SCAN+U single point with density of states (28 atoms, 75 k-points, 726-point k-mesh for the density of states, spin-polarised): 6.4 min on 16 vCPUs (Intel Xeon)."]}}